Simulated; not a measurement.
{"film": "amorphous InGaZnO₄", "defect": "one added H", "method": "Plane-wave PAW DFT in VASP 6.6.1, with the potentials In_d, Ga_d_GW, Zn, O and H, at 450 eV, in a periodic amorphous cell of about 72 metal atoms, made self-consistent at the one k-point (¼, ¼, ¼). Each run begins with a rough one in PBEsol, which in a charged cell gives a BRMIX warning, as it starts from neutral atoms. Every run is a single point at a structure that r²SCAN relaxed in our DFT code, in a cell that a learned potential had quenched. A defect's structure is a minimum from a search about one site. It needn't be the lowest there, nor its charge the stable one. The cell has one defect for about 100 O, and a uniform background cancels any charge. Its O are matched to the perfect film's by the least movement, which also names any vacant site, and a distance from the defect is from the nearest of that site and its H. r²SCAN and LAK are meta-GGAs, and HSE06 is a screened hybrid. A quadrupole coupling, as NMR sees it, is C_Q = eQV_zz/h, where V_zz is the largest principal value in size of the electric field gradient at the nucleus, with the atoms at rest and no spin. η is that tensor's asymmetry, from 0 to 1, and near 1 the sign of C_Q means little. Q is 2.85783 for ²H, −25.58 for ¹⁷O, 772 for ¹¹⁵In, 107 for ⁷¹Ga and 122 for ⁶⁷Zn, in mb (Pyykkö, Mol. Phys. 116, 1328, 2018), the last good to 8%. The cores are frozen, so their polarisation is left out. The atoms described are any H, any hydroxyl's O, the nearest metal to any H on metal and, where electrons are trapped, the nearby metal or pair of metals whose spheres gain most s electrons in r²SCAN. Beside an H, those must also match the metals that hold the electrons in our DFT code. If that leaves no O or no metal, the most changed one is added, which is that within 4 Å whose 1s level the defect moves most, up or down. In, Ga and Zn count as bonded to O within 2.65, 2.35 and 2.5 Å, and to H within 2.45, 2.2 and 2.25, and H to O within 1.3.", "film's_making": "The film is modelled by 8 cubic, periodic and stoichiometric cells of 168 atoms, with no surface and no hydrogen of their own. A learned potential cooled each from a melt, at 10 K/ps from 1,900 to 700 K, at no pressure. r²SCAN relaxed the cells to zero pressure, though a cube keeps a shear stress of about 1 GPa, and aged them: it put a vacancy (neutral, and +2) or a proton at each O, or a hydride beside each metal atom, relaxed, undid that and relaxed again, and kept any form that was over 0.04 eV lower with no O–O or metal–metal bond. A wider search can still find lower ones. A sputtered or ALD film isn't made so, and its structure may differ.", "known_errors": "Against PySCF's r²SCAN with all electrons in 11 small molecules, the gradients at In, Ga and Zn were on average 10 to 12% too small with the usual potentials, and 2 to 4% with semicore ones, which free the next s and p shells. With either they were about 4% too small at O, and 3% too large at H. In four cells of amorphous InGaZnO₄, semicore potentials raised In's by 10%, Ga's by 9% and Zn's by 4%. No value here is corrected for that. In five defects' cells with the usual potentials, a cutoff of 600 eV or four k-points moved an element's in r²SCAN by under 1% on average. No larger cell was tried, and no second code has repeated a film.", "lab_check": "Against seven measured couplings of Zn, Ga and O in crystalline oxides and hydroxides, r²SCAN's median miss was 20%, which misses our bar of 15%, LAK's 20% and HSE06's 18%. r²SCAN's were 20 to 26% too small at three Ga, 43% at the one Zn, and up to 17% too large at three O. With semicore potentials, which we tried afterwards, its median miss was 18%. We found none at In or H, or in a film.", "series": "Quadrupole couplings: added H atoms in amorphous InGaZnO₄", "cell": {"name": "cell 1, site 94", "atoms_with_no_defect": "In24 Ga24 Zn24 O96", "side_Å": 12.93, "film's_density_g/cm³": 5.84}, "charge": "−1", "hydrogen_is": "a hydroxyl", "atoms_within_4_Å_of_the_defect_or_described_below,_by_their_numbers_in_this_cell,_xyz_in_Å": "H 168: 0.00 0.00 0.00; O 167: -0.17 -0.95 0.19; O 95: 0.59 1.72 -0.62; Ga 38: -0.93 1.57 -1.62; O 132: -2.25 0.67 -0.72; In 18: -0.48 -0.76 2.34; O 82: 0.07 1.40 2.18; In 12: -2.31 -1.38 -0.45; In 13: 2.49 0.99 -1.19; In 17: 0.62 -2.11 -2.18; Zn 64: 0.22 2.98 0.89; Zn 67: 2.00 0.78 2.29; O 128: 3.05 0.14 0.76; O 94: 2.49 -1.03 -1.71; In 2: 2.48 -1.88 0.78; O 117: 1.53 -1.13 2.61; O 119: -2.53 -1.12 1.76; O 127: -0.18 1.17 -3.24; O 76: 1.23 -3.31 -0.19; O 99: -2.55 1.73 2.44; O 88: -0.49 -3.23 2.29", "about_this_form": ["Its H is bonded as at charge +1, and metals nearby trap the two further electrons. Except in Ga-rich films with no In, such forms nearly always lie over their site's form at +1 in HSE06, even with the Fermi level at the conduction edge.", "The film doesn't go back once this defect is undone, so its changes include a lasting rearrangement."], "nuclei": [{"nucleus": "²H of atom 168", "is": "a hydroxyl's H", "neighbours_(and_how_many_O_each_metal_has)": "nearest O at 0.981 and 1.92 Å; its O has In at 2.19 Å (6 O), In at 2.27 Å (5 O)", "C_Q_MHz": {"r²SCAN": 0.246, "LAK": 0.245, "HSE06": 0.248}, "η": {"r²SCAN": 0.05, "LAK": 0.05, "HSE06": 0.05}}, {"nucleus": "¹⁷O of atom 167", "is": "a hydroxyl's O", "neighbours_(and_how_many_O_each_metal_has)": "In at 2.19 Å (6 O), In at 2.27 Å (5 O); H at 0.981 Å", "from_the_defect_Å": 0.98, "in_the_perfect_film": "Ga at 1.90 Å (4 O), In at 2.11 Å (5 O), In at 2.17 Å (5 O)", "moved_from_there_Å": 1.5, "in_the_perfect_film_in_r²SCAN": {"C_Q_MHz": 5.19, "η": 0.15}, "C_Q_MHz": {"r²SCAN": -5.43, "LAK": -5.81, "HSE06": -5.43}, "η": {"r²SCAN": 0.51, "LAK": 0.43, "HSE06": 0.51}}, {"nucleus": "¹¹⁵In of atom 17", "is": "a metal with a share of the trapped electrons", "neighbours": "O at 2.21 and 2.41 Å; nearest metal Zn at 3.42 Å", "from_the_defect_Å": 3.1, "in_the_perfect_film": "O at 2.06, 2.11, 2.17, 2.18 and 2.28 Å; nearest metal Ga at 3.16 Å", "moved_from_there_Å": 1.24, "s_electrons_gained_in_r²SCAN": 0.41, "in_the_perfect_film_in_r²SCAN": {"C_Q_MHz": -173, "η": 0.79}, "C_Q_MHz": {"r²SCAN": -306, "LAK": -305, "HSE06": -312}, "η": {"r²SCAN": 0.56, "LAK": 0.55, "HSE06": 0.55}}], "other_atoms_within_4_Å": {"columns": "the atom (and its neighbours), its distance from the defect in Å, C_Q in MHz in the perfect film in r²SCAN, the same here in r²SCAN, LAK and HSE06, and η here in r²SCAN", "rows": ["O 95 (InGaZn, was InGaZn2) 1.92 2.37 4.48 4.15 4.69 0.82", "Ga 38 (4 O) 2.44 -15.9 21.0 20.9 21.8 0.60", "O 132 (In2Ga) 2.45 5.63 5.78 5.32 6.05 0.24", "In 18 (6 O, was 5 O) 2.51 -261 257 255 269 0.57", "O 82 (InGaZn2, was InGaZn) 2.60 4.30 3.95 3.79 4.07 0.61", "In 12 (5 O) 2.73 308 331 325 348 0.22", "In 13 (5 O) 2.93 323 -136 -134 -146 0.97", "Zn 64 (4 O, was 3 O) 3.12 50.4 18.9 19.4 19.3 0.80", "Zn 67 (4 O) 3.14 -27.5 30.0 30.6 30.4 0.67", "O 128 (In3Zn) 3.15 -2.24 -1.59 -1.46 -1.79 0.55", "O 94 (In4, was In3) 3.19 4.90 3.81 3.57 3.98 0.18", "In 2 (6 O, was 5 O) 3.20 236 -216 -214 -228 0.56", "O 117 (In2Zn2) 3.23 1.78 -1.00 0.86 -1.13 0.94", "O 119 (In3Ga, was In2Ga) 3.28 3.71 -2.38 -2.30 -2.44 0.64", "O 127 (Ga2Zn, was InGaZn) 3.45 4.64 4.41 4.12 4.58 0.31", "O 76 (In2GaZn, was InGaZn) 3.54 4.95 -3.12 -2.94 -3.34 0.92", "O 99 (Ga2Zn) 3.94 4.97 5.56 5.28 5.72 0.68", "O 88 (In3Ga) 3.99 2.28 2.59 2.49 2.64 0.66"]}, "run_times": ["r²SCAN ground state, with core levels and field gradients, in VASP, 2 runs (168 to 169 atoms): 577 to 584 s each on 16 vCPUs (AMD EPYC, Intel Xeon).", "LAK ground state, with core levels and field gradients, in VASP (169 atoms): 479 s on 16 vCPUs (AMD EPYC).", "HSE06 ground state, with core levels and field gradients, in VASP (169 atoms): 3,358 s on 16 vCPUs (Intel Xeon)."]}